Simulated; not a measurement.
{"formula": "Ba8In2Si", "space_group": "C2/m", "property": "plasma frequency and Fermi velocity", "method": {"name": "r²SCAN", "program": "The DFT code and BoltzTraP2 26.3.1", "known_error": "In our tests on 28 metals, its plasma frequencies missed the measured ones by 13% in the median and were mostly too high, most of all in the magnets Fe and FeSn, at 1.7 and 2.6 times the measured."}, "notes": ["BoltzTraP2 interpolated the bands from 947 irreducible k-points. The sums over the Fermi surface are at 300 K, without spin–orbit coupling. The plasma frequency is Drude's, unscreened. All electrons are taken to have one mean free path λ, which isn't calculated. Correlations that make electrons heavier are left out.", "These are the figures of the magnetic order that is given, and can change much with that order."], "caution": "The crystal's structure or ground state is in some doubt; see the notes after the results.", "values": {"plasma_frequency_eV": 1.1, "rms_fermi_velocity_1e5_m_per_s": 2.52, "resistivity_times_mean_free_path_1e-16_ohm_m2": 111, "lowest_plasma_frequency_eV": 0.99, "highest_plasma_frequency_eV": 1.27, "resistivity_times_mean_free_path_along_best_axis_1e-16_ohm_m2": 91.3, "resistivity_times_mean_free_path_along_worst_axis_1e-16_ohm_m2": 130, "spin_polarisation_of_current_percent": 97}, "structure": {"cell": {"a": 21.23, "b": 5.98, "c": 8.246, "beta": 108.61}, "sites": [["Ba", "4i", 0.0963, 0, 0.4181], ["Ba", "4i", 0.1568, 0, 0.9484], ["Ba", "4i", 0.29, 0, 0.7036], ["Ba", "4i", 0.4757, 0, 0.2022], ["In", "4i", 0.319, 0, 0.3014], ["Si", "2a", 0, 0, 0]], "relaxed_in": "r²SCAN", "starting_structure": "a calculated one from the Alexandria database"}, "ground_state": {"method": "r²SCAN", "program": "dft", "energy_above_hull_meV_per_atom": 30, "magnetic_order": "ferromagnetic", "kind_of_order_is_decided_in_this_method": false}, "notes_on_the_results": {"notes": ["The plasma frequency is 1.27 eV at 3° from the normal to the bc plane, 1.02 at 3° from c and 0.99 along b, with a root mean square of 1.10.", "The resistivity times λ is 91.3 × 10⁻¹⁶ Ω m² normal to the bc plane, 118 along c and 130 along b, with a harmonic mean of 111.", "The mean plasma frequency is 1.09 eV for the majority spin and 0.13 eV for the minority spin, which add in squares. In these sums the two spins have 0.31 and 0.02 states per eV and atom, with root-mean-square velocities of 2.57 and 1.37 × 10⁵ m/s. With one relaxation time, the current's spin polarisation is 97%, in favour of the majority spin.", "The remaining notes are on the crystal's structure and ground state.", "The magnetic order is undecided, since a rougher run with opposed spins, which are slight within the atomic spheres, ended near or below parallel spins and wasn't followed up. DFT often gives a metal weak moments that the real one lacks, so this one's may not be real."]}, "run_times": {"this_property": ["r²SCAN single point with band energies, 7 runs (11 atoms, 240 k-points, spin-polarised): from 42 s (bands at 58 k-points) to 1.9 min (bands at 320 k-points) on 16 vCPUs (AMD EPYC), summing to 8.8 min.", "BoltzTraP2, band interpolation and Boltzmann transport, 4 runs (11 atoms, 15 bands): from 4 s (58 irreducible k-points) to 6 s (947 irreducible k-points) on 4 vCPUs (AMD EPYC), summing to 19 s.", "Together these used 2.4 vCPU-hours."]}}